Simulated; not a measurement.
{"formula": "ScZrCo2", "space_group": "P4/mmm", "property": "magnetic moments under pressure", "method": {"name": "r²SCAN, from cells of slightly less and more volume with the shape and atoms relaxed, at 0 K", "program": "dft", "known_error": "In our tests of r²SCAN on three strongly magnetic metals, the net moment's fall with pressure was within 12% of the measured one in two of them, but three times too small in YFe₂, and in 29 crystals whose d ln m/d ln V was 1 or more, another meta-GGA found no magnetic order in half, and typically differed by a factor of two in the rest."}, "notes": ["The remaining notes are on the crystal's structure and ground state.", "r²SCAN puts the magnetic metals Cr, Fe and Co too low in energy beside many of their compounds, so one that has been made can seem unstable, most of all where that element is among its competing phases.", "r²SCAN can give a metal moments that are too large, or that the real one lacks, and can choose the wrong order."], "values": {"log_moment_slope_with_log_volume": 1.65, "hydrostatic_bulk_modulus_GPa": 121}, "structure": {"cell": {"a": 4.492, "c": 3.171}, "sites": [["Sc", "1a", 0, 0, 0], ["Zr", "1c", 0.5, 0.5, 0], ["Co", "2e", 0, 0.5, 0.5]], "relaxed_in": "r²SCAN", "starting_structure": "a calculated one from the Alexandria database"}, "ground_state": {"method": "r²SCAN", "program": "dft", "energy_above_hull_meV_per_atom": 5, "magnetic_order": "ferromagnetic"}, "notes_on_the_results": {"notes": ["With 2% less and more volume (steps of 0.02 in ln V), and the shape and atoms relaxed, in the same magnetic order, the pressure changes by +2.53 and −2.32 GPa, which is a bulk modulus of 121 GPa. Each 1% of volume changes a by 0.34% and c by 0.33%.", "The integral of the spin density's size, which is 1.03 μB per atom, changes by −3.29% when squeezed and by +3.33% when stretched, so d ln m/d ln V is 1.65. The net moment changes by +0.004 and −0.006 μB per formula unit.", "The remaining notes are on the crystal's structure and ground state.", "The crystal lies 5 meV per atom above another structure of this formula, one from the Materials Project in space group Fm-3m."]}, "run_times": {"this_property": ["r²SCAN relaxation in a fixed cell, 5 runs (4 atoms, 3,328 k-points, spin-polarised, 1 step): 9 to 13 s each on 16 vCPUs (AMD EPYC), summing to 54 s."]}}